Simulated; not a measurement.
{"formula": "Rb2AgGdCl6", "space_group": "Fm-3m", "property": "magnetocrystalline anisotropy and orbital moments", "method": {"name": "r²SCAN with spin–orbit coupling, by second variation with a local stand-in for r²SCAN's exchange–correlation kernel in the spins' response", "program": "dft", "known_error": "We haven't tested its orbital moments against measurements."}, "notes": ["These values belong to the calculated collinear order, which may well not be the real one, and another order would have others.", "The crystal and its order are cubic, so to second order in the coupling no direction is favoured. The fourth-order constant that is left isn't calculated.", "Orbital moments are means over a site's atoms, within atomic spheres, in second variation, and positive where parallel to the atom's spin.", "The finest k-mesh has 27 points, with 165 empty bands and a smearing of 0.05 eV.", "The remaining notes are on the crystal's structure and ground state.", "The gap of a halide in r²SCAN+rVV10 is typically 25 to 35% too narrow, by our tests.", "r²SCAN+rVV10 can choose the wrong magnetic order, or give one to a crystal that really has none."], "caution": "The crystal's structure or ground state is in some doubt; see the notes after the results.", "values": {"anisotropy_constant_MJ_per_m3": null, "spin_magnetisation_T": 0.27, "orbital_moments_μB": {"spins along a": {"Gd": 0.014}}}, "structure": {"cell": {"a": 10.606}, "sites": [["Rb", "8c", 0.25, 0.25, 0.25], ["Ag", "4a", 0, 0, 0], ["Gd", "4b", 0.5, 0.5, 0.5], ["Cl", "24e", 0.2515, 0, 0]], "relaxed_in": "r²SCAN+rVV10", "starting_structure": "a calculated one from the Materials Project"}, "ground_state": {"method": "r²SCAN+rVV10", "program": "dft", "energy_above_hull_meV_per_atom": 42, "magnetic_order": "ferromagnetic", "kind_of_order_is_decided_in_this_method": false}, "notes_on_the_results": {"notes": ["Spin–orbit coupling is added to the collinear state by second variation. In r²SCAN the spin moments within atomic spheres are Gd 6.93 μB. Without spin–orbit coupling, and on a rough k-mesh, the gap is about 3.2 eV.", "The remaining notes are on the crystal's structure and ground state.", "The magnetic order is undecided, since the lowest states are too close to rank with confidence. The spins lie 7.5 Å or more apart and hardly couple, so they would be paramagnetic at all but the lowest temperatures."]}, "run_times": {"this_property": ["r²SCAN single point with force-theorem magnetic anisotropy (10 atoms, 3×3×3 k-mesh, spin-polarised): 38 s on 4 vCPUs (Intel Xeon)."]}}